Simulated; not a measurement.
{"material": "amorphous LuTaO₄ on GaN", "family": "amorphous insulators on GaN and silicon carbide", "design": {"channel": "GaN", "host": "Lu", "guest": "Ta", "share": 0.5, "nitrogen": 0}, "what": "band alignment of amorphous LuTaO₄ on GaN(0001)", "method": "The line-up is the mean of 10 stacks in r²SCAN, and the insulator's edges are the median of 6 vibrating cells in dielectric-dependent PBE0. All were quenched with the learned potential PET-MAD. The channel's edges are HSE06's, with spin–orbit coupling. The code is our DFT code, but for the channel's lattice and spin–orbit shift and the permittivity, which are VASP's. The interfaces are abrupt, with no interlayer. A stack has a gap if r²SCAN gives it over 0.3 eV at its one k-point. The others are averaged in, and the barriers are unsound if they are the majority. The optical permittivity is from r²SCAN in VASP.", "check_against_measurements": {"summary": "Barriers for holes were compared with 18 photoemission values from three groups, mostly of simple oxides on GaN. A change of insulator within one group's values was 0.63 eV off, against 1.03 eV for predicting no change, but among the metal oxides alone it was hardly better than predicting no change. Barriers for electrons failed the same check (1.6 eV off, no better than no change), and oxynitrides, the interface's own dipole and the other properties are unchecked.", "properties": {"barrier for holes": {"bar": "missed, with an error in a change of 0.63 eV, where 0.5 was allowed and predicting no change gives 1.03", "least_change_taken_as_resolved": "0.65 eV"}}, "failed": {"barrier for electrons": "an error in a change of 1.63 eV, against a bar of 0.50 and 1.60 for predicting no change"}}, "known_limit": "Against 12 measured cases on GaN and SiC, ten of this method's conduction edges were within about 0.8 eV, as often high as low. MgO's was about 3 eV too low, and that of an oxide of Al and Ti 1.5 eV too high. So a change in the barrier for electrons between insulators was no better than predicting none.", "caveats": ["By our own rule, a cell is partly crystallised if its cations' strongest Bragg peak is over half a perfect crystal's. Glassy ones have 0.15 to 0.4 of it, and some lie between.", "The hybrid's gaps of these glasses can miss those of real films by about 2 eV either way. Silica's is 9.9 eV against a measured 8.9 (Afanas'ev and Stesmans, 2000), and MgO's barriers on GaN are 2.3 eV for holes and 0.1 for electrons, against a measured 1.2 and 2.8 (Supardan and colleagues, 2019)."], "against_photoemission": "This very pair wasn't compared. In the check's Ta₂O₅ on GaN, the insulator's conduction edge over the channel's valence edge is 0.78 eV above one group's measured value, and the barrier for holes is 0.44 eV above one group's measured value. This design may miss by another amount.", "percent_of_stacks_with_a_gap": 100.0, "channel_gap_ev": 3.154, "values": {"electron_barrier_ev": 1.678, "hole_barrier_ev": 1.137, "insulator_gap_ev": 5.969, "density_g_cm3": 8.455, "optical_permittivity": 3.914}, "standard_errors_of_sampling": {"electron_barrier_ev": 0.1, "hole_barrier_ev": 0.085, "insulator_gap_ev": 0.128, "density_g_cm3": 0.068, "optical_permittivity": 0.018}, "partly_crystallised_but_counted_with_the_rest": {"stacks": "0 of 10", "cells_of_the_glass": "0 of 6"}, "definitions": "The barrier for holes is the channel's valence edge less the insulator's, and that for electrons is the insulator's conduction edge less the channel's. By our own rule, the glass's valence edge passes over one filled level for every 20 anions, which in oxides usually puts it 0.2 to 0.7 eV under the highest, and with nitrogen can put it further. Its conduction edge passes over up to as many empty levels that are spread over fewer than ten atoms.", "run_times": ["r²SCAN and HSE06 on the channel's crystal in our DFT code (4 atoms): 11 s on 16 vCPUs (Intel Xeon).", "melt, quench and vibrations of the glass with PET-MAD, 6 runs (96 atoms): 1,146 to 2,656 s each on 4 vCPUs (AMD EPYC, Intel Xeon).", "r²SCAN relaxation of the glass in our DFT code, 6 runs (96 atoms): 163 to 670 s each on 16 vCPUs (AMD EPYC, Intel Xeon).", "levels of the glass in our DFT code, once with HSE06 and twice with dielectric-dependent PBE0, 6 runs (96 atoms): 315 to 1,113 s each on 16 vCPUs (AMD EPYC, Intel Xeon).", "melt and quench of the insulator on the channel with PET-MAD, 10 runs (279 atoms): 763 to 3,593 s each on 16 vCPUs (AMD EPYC, Intel Xeon).", "r²SCAN relaxation of the stack in our DFT code, 10 runs (369 atoms): 353 to 608 s each on 16 vCPUs (AMD EPYC, Intel Xeon)."]}